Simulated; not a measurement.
{"series": "On surfaces of Al₂O₃ that end in a halide, a metal atom takes 2 Br in exchange for the surface's halide", "what_changes": "the face or the site", "about": "These values are gathered from the members' own records, and the series may have further members that aren't given here. A pair of members is compared in the methods that have both. The methods disagree on it if two put it in opposite orders, each by more than any stated margin, and it's otherwise too close to tell if one is within that margin. Signs are counted likewise. A percentage is null where the mean size is within the margin. Agreement between methods doesn't show that they're right.", "quantities": [{"quantity": "the energy to take up the last ligand from its acid, in eV", "methods_and_checks": ["A model of a step in thermal atomic layer etching. Materials and reagents are varied systematically, so this pair needn't be a known or workable etch. Each value is the energy of its equation's right side less the left, so a large positive one is a very unfavourable step. What isn't in square brackets is a gas. Each gas is the one written molecule, though some would condense or form dimers, as those of Al and Ga do strongly. Plane-wave PAW DFT, with no zero-point terms. Learned potentials proposed the structures, r²SCAN+rVV10 converged them, and any other method is a single point on those. RPBE has no dispersion term, so can put a state that dispersion binds, as it does a large adsorbed molecule, far too high. This sort missed our check against the temperatures at which chlorosilanes and TiCl₄ begin to etch fluoride powders, which tests only an order. Over 17 cases, the energy of an atom's whole removal from one flat face in r²SCAN+rVV10 put 28 of 38 like pairs (74%) in the measured order, where the mark was 75% and chance gives 50%. Those cases rest on seven slabs, and no other ligand or sort of surface was tested. With two or more ligands on the atom, one search alone can miss a far lower form. "], "members": [{"member": "amorphous Al₂O₃ with 7.2 F per nm²", "note": "[Al with 1 Br] + HBr → [Al with 2 Br] + HF. The whole face can rebuild to a lower form. Its own record lists a doubt.", "r²SCAN+rVV10": 0.41, "HSE06-D3(BJ)": 0.17, "rev-vdW-DF2": 0.34, "RPBE": 0.28, "ωB97M-V": 0.35}, {"member": "fluorinated α-Al₂O₃(0001), with 10.2 F per nm²", "note": "[Al with 1 Br] + HBr → [Al with 2 Br] + HF. It starts from a rebuilt surface, 0.97 eV below the prepared one in r²SCAN+rVV10, in which the Al atom has moved 5.5 Å and has 3 F and 3 O as neighbours. Its own record lists a doubt.", "r²SCAN+rVV10": 0.51, "HSE06-D3(BJ)": 0.26, "rev-vdW-DF2": 0.47, "RPBE": 0.53, "ωB97M-V": 0.45}, {"member": "fluorinated α-Al₂O₃(0001), with 15.3 F per nm²", "note": "[Al with 1 Br] + HBr → [Al with 2 Br] + HF. With 2 Br, 1 of the surface's own O has changed site. That state's energy includes this, on which the methods can differ much. With 2 Br, the Al atom has moved 2.7 Å from its site, and is already partly removed. By a learned potential, the surface with 2 Br on its Al atom and 2 F fewer is metastable by about 0.3 eV. Its own record lists a doubt.", "r²SCAN+rVV10": 1.66, "HSE06-D3(BJ)": 1.55, "rev-vdW-DF2": 1.35, "RPBE": 0.78, "ωB97M-V": 1.59}], "agreement": {"margin": 0.03, "all methods but RPBE": {"on_each_member's_sign": {"agree": 3, "disagree": 0}, "on_each_pair's_order": {"agree": 3, "disagree": 0}}, "all methods": {"on_each_member's_sign": {"agree": 3, "disagree": 0}, "on_each_pair's_order": {"agree": 3, "disagree": 0}}, "HSE06-D3(BJ) against r²SCAN+rVV10": {"on_each_member's_sign": {"agree": 3, "disagree": 0}, "on_each_pair's_order": {"agree": 3, "disagree": 0}, "mean_difference": -0.2, "mean_absolute_difference_as_percent_of_the_mean_size": 23.3, "mean_absolute_difference_in_changes_between_members_as_percent_of_their_mean_size": 11.2}, "rev-vdW-DF2 against r²SCAN+rVV10": {"on_each_member's_sign": {"agree": 3, "disagree": 0}, "on_each_pair's_order": {"agree": 3, "disagree": 0}, "mean_difference": -0.14, "mean_absolute_difference_as_percent_of_the_mean_size": 16.3, "mean_absolute_difference_in_changes_between_members_as_percent_of_their_mean_size": 21.6}, "ωB97M-V against r²SCAN+rVV10": {"on_each_member's_sign": {"agree": 3, "disagree": 0}, "on_each_pair's_order": {"agree": 3, "disagree": 0}, "mean_difference": -0.0633, "mean_absolute_difference_as_percent_of_the_mean_size": 7.4, "mean_absolute_difference_in_changes_between_members_as_percent_of_their_mean_size": 0.8}, "RPBE against r²SCAN+rVV10": {"on_each_member's_sign": {"agree": 3, "disagree": 0}, "on_each_pair's_order": {"agree": 3, "disagree": 0}, "mean_difference": -0.33, "mean_absolute_difference_as_percent_of_the_mean_size": 39.9, "mean_absolute_difference_in_changes_between_members_as_percent_of_their_mean_size": 72.0}}}, {"quantity": "the energy for the atom to leave with its ligands, in eV", "methods_and_checks": ["A model of a step in thermal atomic layer etching. Materials and reagents are varied systematically, so this pair needn't be a known or workable etch. Each value is the energy of its equation's right side less the left, so a large positive one is a very unfavourable step. What isn't in square brackets is a gas. Each gas is the one written molecule, though some would condense or form dimers, as those of Al and Ga do strongly. Plane-wave PAW DFT, with no zero-point terms. Learned potentials proposed the structures, r²SCAN+rVV10 converged them, and any other method is a single point on those. RPBE has no dispersion term, so can put a state that dispersion binds, as it does a large adsorbed molecule, far too high. This sort missed our check against the temperatures at which chlorosilanes and TiCl₄ begin to etch fluoride powders, which tests only an order. Over 17 cases, the energy of an atom's whole removal from one flat face in r²SCAN+rVV10 put 28 of 38 like pairs (74%) in the measured order, where the mark was 75% and chance gives 50%. Those cases rest on seven slabs, and no other ligand or sort of surface was tested. With two or more ligands on the atom, one search alone can miss a far lower form. "], "members": [{"member": "amorphous Al₂O₃ with 7.2 F per nm²", "note": "[Al with 2 Br] → [vacancy] + AlFBr₂. The whole face can rebuild to a lower form. Its own record lists a doubt.", "r²SCAN+rVV10": 3.1, "HSE06-D3(BJ)": 3.22, "rev-vdW-DF2": 2.65, "RPBE": 1.54, "ωB97M-V": 3.03}, {"member": "fluorinated α-Al₂O₃(0001), with 10.2 F per nm²", "note": "[Al with 2 Br] → [vacancy] + AlFBr₂. It starts from a rebuilt surface, 0.97 eV below the prepared one in r²SCAN+rVV10, in which the Al atom has moved 5.5 Å and has 3 F and 3 O as neighbours. Its own record lists a doubt.", "r²SCAN+rVV10": 4.22, "HSE06-D3(BJ)": 4.36, "rev-vdW-DF2": 3.78, "RPBE": 2.6, "ωB97M-V": 4.13}, {"member": "fluorinated α-Al₂O₃(0001), with 15.3 F per nm²", "note": "[Al with 2 Br] → [vacancy] + AlFBr₂. With 2 Br, 1 of the surface's own O has changed site. That state's energy includes this, on which the methods can differ much. With 2 Br, the Al atom has moved 2.7 Å from its site, and is already partly removed. By a learned potential, the surface with 2 Br on its Al atom and 2 F fewer is metastable by about 0.3 eV. Its own record lists a doubt.", "r²SCAN+rVV10": 2.19, "HSE06-D3(BJ)": 2.16, "rev-vdW-DF2": 1.74, "RPBE": 0.43, "ωB97M-V": 2.18}], "agreement": {"margin": 0.03, "all methods but RPBE": {"on_each_member's_sign": {"agree": 3, "disagree": 0}, "on_each_pair's_order": {"agree": 3, "disagree": 0}}, "all methods": {"on_each_member's_sign": {"agree": 3, "disagree": 0}, "on_each_pair's_order": {"agree": 3, "disagree": 0}}, "HSE06-D3(BJ) against r²SCAN+rVV10": {"on_each_member's_sign": {"agree": 3, "disagree": 0}, "on_each_pair's_order": {"agree": 3, "disagree": 0}, "mean_difference": 0.0767, "mean_absolute_difference_as_percent_of_the_mean_size": 3.0, "mean_absolute_difference_in_changes_between_members_as_percent_of_their_mean_size": 8.4}, "rev-vdW-DF2 against r²SCAN+rVV10": {"on_each_member's_sign": {"agree": 3, "disagree": 0}, "on_each_pair's_order": {"agree": 3, "disagree": 0}, "mean_difference": -0.447, "mean_absolute_difference_as_percent_of_the_mean_size": 14.1, "mean_absolute_difference_in_changes_between_members_as_percent_of_their_mean_size": 0.5}, "ωB97M-V against r²SCAN+rVV10": {"on_each_member's_sign": {"agree": 3, "disagree": 0}, "on_each_pair's_order": {"agree": 3, "disagree": 0}, "mean_difference": -0.0567, "mean_absolute_difference_as_percent_of_the_mean_size": 1.8, "mean_absolute_difference_in_changes_between_members_as_percent_of_their_mean_size": 3.9}, "RPBE against r²SCAN+rVV10": {"on_each_member's_sign": {"agree": 3, "disagree": 0}, "on_each_pair's_order": {"agree": 3, "disagree": 0}, "mean_difference": -1.65, "mean_absolute_difference_as_percent_of_the_mean_size": 51.9, "mean_absolute_difference_in_changes_between_members_as_percent_of_their_mean_size": 9.9}}}, {"quantity": "the energy of the whole removal from this site, in eV", "methods_and_checks": ["A model of a step in thermal atomic layer etching. Materials and reagents are varied systematically, so this pair needn't be a known or workable etch. Each value is the energy of its equation's right side less the left, so a large positive one is a very unfavourable step. What isn't in square brackets is a gas. Each gas is the one written molecule, though some would condense or form dimers, as those of Al and Ga do strongly. Plane-wave PAW DFT, with no zero-point terms. Learned potentials proposed the structures, r²SCAN+rVV10 converged them, and any other method is a single point on those. RPBE has no dispersion term, so can put a state that dispersion binds, as it does a large adsorbed molecule, far too high. This sort missed our check against the temperatures at which chlorosilanes and TiCl₄ begin to etch fluoride powders, which tests only an order. Over 17 cases, the energy of an atom's whole removal from one flat face in r²SCAN+rVV10 put 28 of 38 like pairs (74%) in the measured order, where the mark was 75% and chance gives 50%. Those cases rest on seven slabs, and no other ligand or sort of surface was tested. With two or more ligands on the atom, one search alone can miss a far lower form. "], "members": [{"member": "amorphous Al₂O₃ with 7.2 F per nm²", "note": "[surface] + 2 HBr → [vacancy] + AlFBr₂ + 2 HF. The whole face can rebuild to a lower form. Its own record lists a doubt.", "r²SCAN+rVV10": 3.76, "HSE06-D3(BJ)": 3.48, "rev-vdW-DF2": 3.25, "RPBE": 2.14, "ωB97M-V": 3.59}, {"member": "fluorinated α-Al₂O₃(0001), with 10.2 F per nm²", "note": "[surface] + 2 HBr → [vacancy] + AlFBr₂ + 2 HF. It starts from a rebuilt surface, 0.97 eV below the prepared one in r²SCAN+rVV10, in which the Al atom has moved 5.5 Å and has 3 F and 3 O as neighbours. Its own record lists a doubt.", "r²SCAN+rVV10": 4.89, "HSE06-D3(BJ)": 4.56, "rev-vdW-DF2": 4.38, "RPBE": 3.25, "ωB97M-V": 4.74}, {"member": "fluorinated α-Al₂O₃(0001), with 15.3 F per nm²", "note": "[surface] + 2 HBr → [vacancy] + AlFBr₂ + 2 HF. Its own record lists a doubt.", "r²SCAN+rVV10": 5.3, "HSE06-D3(BJ)": 4.87, "rev-vdW-DF2": 4.5, "RPBE": 2.84, "ωB97M-V": 5.1}], "agreement": {"margin": 0.03, "all methods but RPBE": {"on_each_member's_sign": {"agree": 3, "disagree": 0}, "on_each_pair's_order": {"agree": 3, "disagree": 0}}, "all methods": {"on_each_member's_sign": {"agree": 3, "disagree": 0}, "on_each_pair's_order": {"agree": 2, "disagree": 1}}, "HSE06-D3(BJ) against r²SCAN+rVV10": {"on_each_member's_sign": {"agree": 3, "disagree": 0}, "on_each_pair's_order": {"agree": 3, "disagree": 0}, "mean_difference": -0.347, "mean_absolute_difference_as_percent_of_the_mean_size": 7.5, "mean_absolute_difference_in_changes_between_members_as_percent_of_their_mean_size": 9.7}, "rev-vdW-DF2 against r²SCAN+rVV10": {"on_each_member's_sign": {"agree": 3, "disagree": 0}, "on_each_pair's_order": {"agree": 3, "disagree": 0}, "mean_difference": -0.607, "mean_absolute_difference_as_percent_of_the_mean_size": 13.0, "mean_absolute_difference_in_changes_between_members_as_percent_of_their_mean_size": 18.8}, "ωB97M-V against r²SCAN+rVV10": {"on_each_member's_sign": {"agree": 3, "disagree": 0}, "on_each_pair's_order": {"agree": 3, "disagree": 0}, "mean_difference": -0.173, "mean_absolute_difference_as_percent_of_the_mean_size": 3.7, "mean_absolute_difference_in_changes_between_members_as_percent_of_their_mean_size": 3.2}, "RPBE against r²SCAN+rVV10": {"on_each_member's_sign": {"agree": 3, "disagree": 0}, "on_each_pair's_order": {"agree": 2, "disagree": 1}, "mean_difference": -1.91, "mean_absolute_difference_as_percent_of_the_mean_size": 41.0, "mean_absolute_difference_in_changes_between_members_as_percent_of_their_mean_size": 54.5}}}, {"quantity": "the energy to take up the last ligand from another reagent, in eV", "methods_and_checks": ["A model of a step in thermal atomic layer etching. Materials and reagents are varied systematically, so this pair needn't be a known or workable etch. Each value is the energy of its equation's right side less the left, so a large positive one is a very unfavourable step. What isn't in square brackets is a gas. Each gas is the one written molecule, though some would condense or form dimers, as those of Al and Ga do strongly. Plane-wave PAW DFT, with no zero-point terms. Learned potentials proposed the structures, r²SCAN+rVV10 converged them, and any other method is a single point on those. RPBE has no dispersion term, so can put a state that dispersion binds, as it does a large adsorbed molecule, far too high. This sort missed our check against the temperatures at which chlorosilanes and TiCl₄ begin to etch fluoride powders, which tests only an order. Over 17 cases, the energy of an atom's whole removal from one flat face in r²SCAN+rVV10 put 28 of 38 like pairs (74%) in the measured order, where the mark was 75% and chance gives 50%. Those cases rest on seven slabs, and no other ligand or sort of surface was tested. With two or more ligands on the atom, one search alone can miss a far lower form. "], "members": [{"member": "amorphous Al₂O₃ with 7.2 F per nm²", "note": "[Al with 1 Br] + SiBr₄ → [Al with 2 Br] + SiFBr₃. The whole face can rebuild to a lower form. Its own record lists a doubt.", "r²SCAN+rVV10": -0.14, "HSE06-D3(BJ)": -0.24, "rev-vdW-DF2": -0.14, "RPBE": -0.18, "ωB97M-V": -0.18}, {"member": "fluorinated α-Al₂O₃(0001), with 10.2 F per nm²", "note": "[Al with 1 Br] + SiBr₄ → [Al with 2 Br] + SiFBr₃. It starts from a rebuilt surface, 0.97 eV below the prepared one in r²SCAN+rVV10, in which the Al atom has moved 5.5 Å and has 3 F and 3 O as neighbours. Its own record lists a doubt.", "r²SCAN+rVV10": -0.04, "HSE06-D3(BJ)": -0.15, "rev-vdW-DF2": -0.01, "RPBE": 0.08, "ωB97M-V": -0.08}, {"member": "fluorinated α-Al₂O₃(0001), with 15.3 F per nm²", "note": "[Al with 1 Br] + SiBr₄ → [Al with 2 Br] + SiFBr₃. With 2 Br, 1 of the surface's own O has changed site. That state's energy includes this, on which the methods can differ much. With 2 Br, the Al atom has moved 2.7 Å from its site, and is already partly removed. By a learned potential, the surface with 2 Br on its Al atom and 2 F fewer is metastable by about 0.3 eV. Its own record lists a doubt.", "r²SCAN+rVV10": 1.11, "HSE06-D3(BJ)": 1.14, "rev-vdW-DF2": 0.87, "RPBE": 0.33, "ωB97M-V": 1.05}], "agreement": {"margin": 0.03, "all methods but RPBE": {"on_each_member's_sign": {"agree": 2, "disagree": 0, "too_close_to_tell": 1}, "on_each_pair's_order": {"agree": 3, "disagree": 0}}, "all methods": {"on_each_member's_sign": {"agree": 2, "disagree": 1}, "on_each_pair's_order": {"agree": 3, "disagree": 0}}, "HSE06-D3(BJ) against r²SCAN+rVV10": {"on_each_member's_sign": {"agree": 3, "disagree": 0}, "on_each_pair's_order": {"agree": 3, "disagree": 0}, "mean_difference": -0.06, "mean_absolute_difference_as_percent_of_the_mean_size": 18.6, "mean_absolute_difference_in_changes_between_members_as_percent_of_their_mean_size": 11.2}, "rev-vdW-DF2 against r²SCAN+rVV10": {"on_each_member's_sign": {"agree": 2, "disagree": 0, "too_close_to_tell": 1}, "on_each_pair's_order": {"agree": 3, "disagree": 0}, "mean_difference": -0.07, "mean_absolute_difference_as_percent_of_the_mean_size": 20.9, "mean_absolute_difference_in_changes_between_members_as_percent_of_their_mean_size": 21.6}, "ωB97M-V against r²SCAN+rVV10": {"on_each_member's_sign": {"agree": 3, "disagree": 0}, "on_each_pair's_order": {"agree": 3, "disagree": 0}, "mean_difference": -0.0467, "mean_absolute_difference_as_percent_of_the_mean_size": 10.9, "mean_absolute_difference_in_changes_between_members_as_percent_of_their_mean_size": 1.6}, "RPBE against r²SCAN+rVV10": {"on_each_member's_sign": {"agree": 2, "disagree": 1}, "on_each_pair's_order": {"agree": 3, "disagree": 0}, "mean_difference": -0.233, "mean_absolute_difference_as_percent_of_the_mean_size": 72.9, "mean_absolute_difference_in_changes_between_members_as_percent_of_their_mean_size": 72.0}}}, {"quantity": "the energy of the whole removal from this site by that reagent, in eV", "methods_and_checks": ["A model of a step in thermal atomic layer etching. Materials and reagents are varied systematically, so this pair needn't be a known or workable etch. Each value is the energy of its equation's right side less the left, so a large positive one is a very unfavourable step. What isn't in square brackets is a gas. Each gas is the one written molecule, though some would condense or form dimers, as those of Al and Ga do strongly. Plane-wave PAW DFT, with no zero-point terms. Learned potentials proposed the structures, r²SCAN+rVV10 converged them, and any other method is a single point on those. RPBE has no dispersion term, so can put a state that dispersion binds, as it does a large adsorbed molecule, far too high. This sort missed our check against the temperatures at which chlorosilanes and TiCl₄ begin to etch fluoride powders, which tests only an order. Over 17 cases, the energy of an atom's whole removal from one flat face in r²SCAN+rVV10 put 28 of 38 like pairs (74%) in the measured order, where the mark was 75% and chance gives 50%. Those cases rest on seven slabs, and no other ligand or sort of surface was tested. With two or more ligands on the atom, one search alone can miss a far lower form. "], "members": [{"member": "amorphous Al₂O₃ with 7.2 F per nm²", "note": "[surface] + 2 SiBr₄ → [vacancy] + AlFBr₂ + 2 SiFBr₃. The whole face can rebuild to a lower form. Its own record lists a doubt.", "r²SCAN+rVV10": 2.66, "HSE06-D3(BJ)": 2.67, "rev-vdW-DF2": 2.29, "RPBE": 1.23, "ωB97M-V": 2.52}, {"member": "fluorinated α-Al₂O₃(0001), with 10.2 F per nm²", "note": "[surface] + 2 SiBr₄ → [vacancy] + AlFBr₂ + 2 SiFBr₃. It starts from a rebuilt surface, 0.97 eV below the prepared one in r²SCAN+rVV10, in which the Al atom has moved 5.5 Å and has 3 F and 3 O as neighbours. Its own record lists a doubt.", "r²SCAN+rVV10": 3.8, "HSE06-D3(BJ)": 3.75, "rev-vdW-DF2": 3.42, "RPBE": 2.34, "ωB97M-V": 3.67}, {"member": "fluorinated α-Al₂O₃(0001), with 15.3 F per nm²", "note": "[surface] + 2 SiBr₄ → [vacancy] + AlFBr₂ + 2 SiFBr₃. Its own record lists a doubt.", "r²SCAN+rVV10": 4.2, "HSE06-D3(BJ)": 4.07, "rev-vdW-DF2": 3.54, "RPBE": 1.92, "ωB97M-V": 4.03}], "agreement": {"margin": 0.03, "all methods but RPBE": {"on_each_member's_sign": {"agree": 3, "disagree": 0}, "on_each_pair's_order": {"agree": 3, "disagree": 0}}, "all methods": {"on_each_member's_sign": {"agree": 3, "disagree": 0}, "on_each_pair's_order": {"agree": 2, "disagree": 1}}, "HSE06-D3(BJ) against r²SCAN+rVV10": {"on_each_member's_sign": {"agree": 3, "disagree": 0}, "on_each_pair's_order": {"agree": 3, "disagree": 0}, "mean_difference": -0.0567, "mean_absolute_difference_as_percent_of_the_mean_size": 1.8, "mean_absolute_difference_in_changes_between_members_as_percent_of_their_mean_size": 9.1}, "rev-vdW-DF2 against r²SCAN+rVV10": {"on_each_member's_sign": {"agree": 3, "disagree": 0}, "on_each_pair's_order": {"agree": 3, "disagree": 0}, "mean_difference": -0.47, "mean_absolute_difference_as_percent_of_the_mean_size": 13.2, "mean_absolute_difference_in_changes_between_members_as_percent_of_their_mean_size": 18.8}, "ωB97M-V against r²SCAN+rVV10": {"on_each_member's_sign": {"agree": 3, "disagree": 0}, "on_each_pair's_order": {"agree": 3, "disagree": 0}, "mean_difference": -0.147, "mean_absolute_difference_as_percent_of_the_mean_size": 4.1, "mean_absolute_difference_in_changes_between_members_as_percent_of_their_mean_size": 2.6}, "RPBE against r²SCAN+rVV10": {"on_each_member's_sign": {"agree": 3, "disagree": 0}, "on_each_pair's_order": {"agree": 2, "disagree": 1}, "mean_difference": -1.72, "mean_absolute_difference_as_percent_of_the_mean_size": 48.5, "mean_absolute_difference_in_changes_between_members_as_percent_of_their_mean_size": 55.2}}}]}